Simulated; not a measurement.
{"formula": "CsClO4", "space_group": "F-43m", "property": "Pockels effect", "method": {"name": "r²SCAN perturbation theory for χ⁽²⁾, the Raman tensors, the Born charges and the vibrations at Γ, in a clamped cell at 0 K and at low optical frequency", "program": "The DFT code, with our own scripts for combining those by Veithen, Gonze and Ghosez's formula", "known_error": "In our tests on ten bulk crystals with gaps over 1.5 eV in r²SCAN, a main entry was typically 16% from the measured one and 0.6 to 1.3 times it, but three or four times off against films of AlN and GaN, and other entries were rougher."}, "notes": ["r is in Voigt's notation, with x, y and z along a, b and c. Symmetry gives the entries that aren't listed, and all change sign in the inverted crystal.", "Each largest value is over all polarisations of the light and directions of the field. The field's sense, which isn't given, is the one that makes r positive, and its parts' signs follow that.", "A field E changes the refractive index n by −n³rE/2.", "A direction in square brackets is a lattice vector's.", "The remaining notes are on the crystal's structure and ground state.", "A real form can lie above another if it is made at high pressure or temperature. DFT can also misrank two forms, as r²SCAN puts rutile above anatase, and hcp Co above bcc.", "The gap in r²SCAN is typically 20 to 30% too narrow, by our tests."], "caution": "The crystal's structure or ground state is in some doubt; see the notes after the results.", "structure": {"cell": {"a": 7.895}, "sites": [["Cs", "4a", 0, 0, 0], ["Cl", "4b", 0.5, 0.5, 0.5], ["O", "16e", 0.3939, 0.3939, 0.3939]], "relaxed_in": "r²SCAN", "starting_structure": "a calculated one from the Materials Project"}, "values": {"largest_r_pm_per_V": 0.28, "largest_n3r_pm_per_V": 0.87, "largest_n3r_over_the_permittivity_along_the_field_pm_per_V": 0.19, "of_the_largest_r": {"light_polarised": "along [111]", "field": "along [111]", "electrons_part_pm_per_V": 0.35, "ions_part_pm_per_V": -0.06, "clamped_permittivity_along_the_field": 4.64, "vibrations_that_give_most": [{"frequency_cm-1": 1101, "part_pm_per_V": -0.3, "kinetic_energy": "56% on O and 44% on Cl"}, {"frequency_cm-1": 620, "part_pm_per_V": 0.23, "kinetic_energy": "79% on O and 21% on Cl"}]}, "r_pm_per_V": {"r41": 0.25}, "electrons_parts_pm_per_V": {"r41": 0.3}, "ions_parts_pm_per_V": {"r41": -0.05}, "refractive_index": 1.452}, "measured": ["Measured on CsClO4 (Pnma): refractive index 1.479 (at 589 nm)."], "ground_state": {"method": "r²SCAN", "program": "dft", "energy_above_hull_meV_per_atom": 32, "magnetic_order": "none"}, "notes_on_the_results": {"notes": ["The electrons' response keeps r²SCAN's own gap, which is about 6.3 eV on its k-mesh, though a mesh can miss the band edges. The cell is clamped, as above its acoustic resonances, so the part that a piezoelectric strain adds is left out.", "The product n³r is largest for about the same light and field as r.", "The ratio of n³r to the clamped permittivity along the field is largest for about the same light and field as r.", "The remaining notes are on the crystal's structure and ground state.", "Another structure of this formula, one from the Materials Project in space group Pnma, lies 15 meV per atom below the crystal."]}, "run_times": {"this_property": ["r²SCAN DFPT Raman tensors and χ⁽²⁾ with their ground state (6 atoms, 3×3×3 k-mesh, 4×4×4 k-mesh for the density and further k-points of its own for the field's response): 14 s on 16 vCPUs (Intel Xeon).", "r²SCAN DFPT Γ-point phonons, permittivity and Born charges with their ground state (6 atoms, 4×4×4 k-mesh, further k-points of its own for the field's response): 28 s on 4 vCPUs (Intel Xeon).", "Together these used 5.6 vCPU-minutes."]}}